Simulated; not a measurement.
{"material": "amorphous Ta₀.₈Y₀.₂O₁.₄N₀.₆ on GaN", "family": "amorphous insulators on GaN and silicon carbide", "design": {"channel": "GaN", "host": "Ta", "guest": "Y", "share": 0.2, "nitrogen": 0.3}, "what": "one periodic stack of amorphous Ta₀.₈Y₀.₂O₁.₄N₀.₆ and GaN(0001), with two interfaces", "formula": "Ga120Ta28Y7H18N143O55", "method": "Quenched from the melt with the learned potential PET-MAD, and partly relaxed in r²SCAN with the channel's inner planes held. The barriers use this stack's line-up, HSE06 edges for the channel, and dielectric-dependent PBE0 edges for the vibrating glass. The channel is two mirrored halves, whose backs are capped with hydrogen and face each other across a gap.", "check_against_measurements": {"summary": "Barriers for holes were compared with 18 photoemission values from three groups, mostly of simple oxides on GaN. A change of insulator within one group's values was 0.63 eV off, against 1.03 eV for predicting no change, but among the metal oxides alone it was hardly better than predicting no change. Barriers for electrons failed the same check (1.6 eV off, no better than no change), and oxynitrides, the interface's own dipole and the other properties are unchecked.", "properties": {"barrier for holes": {"bar": "missed, with an error in a change of 0.63 eV, where 0.5 was allowed and predicting no change gives 1.03", "least_change_taken_as_resolved": "0.65 eV"}}, "failed": {"barrier for electrons": "an error in a change of 1.63 eV, against a bar of 0.50 and 1.60 for predicting no change"}}, "known_limit": "Against 12 measured cases on GaN and SiC, ten of this method's conduction edges were within about 0.8 eV, as often high as low. MgO's was about 3 eV too low, and that of an oxide of Al and Ti 1.5 eV too high. So a change in the barrier for electrons between insulators was no better than predicting none.", "caveats": ["By our own rule, a cell is partly crystallised if its cations' strongest Bragg peak is over half a perfect crystal's. Glassy ones have 0.15 to 0.4 of it, and some lie between.", "The hybrid's gaps of these glasses can miss those of real films by about 2 eV either way. Silica's is 9.9 eV against a measured 8.9 (Afanas'ev and Stesmans, 2000), and MgO's barriers on GaN are 2.3 eV for holes and 0.1 for electrons, against a measured 1.2 and 2.8 (Supardan and colleagues, 2019)."], "against_photoemission": "This very pair wasn't compared. In the check's Ta₂O₅ on GaN, the insulator's conduction edge over the channel's valence edge is 0.78 eV above one group's measured value, and the barrier for holes is 0.44 eV above one group's measured value. Nitrogen moves the valence edge, and this design may miss by another amount.", "quench_ps": 13.8, "partly_crystallised": false, "strongest_bragg_peak_of_the_cations": 0.221, "barriers_ev": {"electrons": 0.812, "holes": 0.023}, "r2scan_gap_at_one_k_point_ev": 1.911, "largest_force_left_ev_angstrom": 0.065, "structure_from_learned_potential": {"lattice_angstrom": [[9.567, 5.524, 0.0], [-9.567, 5.524, 0.0], [0.0, 0.0, 46.501]], "sites_fractional": [["Ga", 0.9929, 0.4878, 0.604], ["Ga", 0.1695, 0.8317, 0.6049], ["Ga", 0.9938, 0.9895, 0.6043], ["Ga", 0.1632, 0.332, 0.6034], ["Ga", 0.3332, 0.6693, 0.6058], ["Ga", 0.3339, 0.1664, 0.6045], ["Ga", 0.5002, 0.4974, 0.6027], ["Ga", 0.6637, 0.8282, 0.6024], ["Ga", 0.5036, 0.0008, 0.6053], ["Ga", 0.6653, 0.3327, 0.6023], ["Ga", 0.8369, 0.6599, 0.6009], ["Ga", 0.8317, 0.1607, 0.6021], ["N", 0.162, 0.6603, 0.5914], ["N", 0.3351, 0.9997, 0.5908], ["N", 0.1633, 0.162, 0.5918], ["N", 0.3321, 0.501, 0.5911], ["N", 0.4972, 0.8323, 0.5896], ["N", 0.4969, 0.3308, 0.5889], ["N", 0.6689, 0.6629, 0.5895], ["N", 0.832, 0.9931, 0.5889], ["N", 0.6661, 0.1654, 0.5896], ["N", 0.8322, 0.4933, 0.5879], ["N", 0.0035, 0.8299, 0.5891], ["N", 0.9985, 0.3268, 0.5883], ["Ga", 0.166, 0.6658, 0.5486], ["Ga", 0.3339, 1.0, 0.5483], ["Ga", 0.1662, 0.1658, 0.5484], ["Ga", 0.333, 0.5009, 0.5482], ["Ga", 0.4991, 0.8334, 0.5478], ["Ga", 0.4996, 0.3329, 0.5473], ["Ga", 0.6671, 0.6664, 0.5473], ["Ga", 0.8336, 0.999, 0.5473], ["Ga", 0.6662, 0.1661, 0.5476], ["Ga", 0.8334, 0.4988, 0.5468], ["Ga", 0.0012, 0.8334, 0.5474], ["Ga", 0.9998, 0.3328, 0.5471], ["N", 0.0, 0.5, 0.5338], ["N", 0.1667, 0.8333, 0.5338], ["N", 0.0, 0.0, 0.5338], ["N", 0.1667, 0.3333, 0.5338], ["N", 0.3333, 0.6667, 0.5338], ["N", 0.3333, 0.1667, 0.5338], ["N", 0.5, 0.5, 0.5338], ["N", 0.6667, 0.8333, 0.5338], ["N", 0.5, 0.0, 0.5338], ["N", 0.6667, 0.3333, 0.5338], ["N", 0.8333, 0.6667, 0.5338], ["N", 0.8333, 0.1667, 0.5338], ["Ga", 0.0, 0.5, 0.4917], ["Ga", 0.1667, 0.8333, 0.4917], ["Ga", 0.0, 0.0, 0.4917], ["Ga", 0.1667, 0.3333, 0.4917], ["Ga", 0.3333, 0.6667, 0.4917], ["Ga", 0.3333, 0.1667, 0.4917], ["Ga", 0.5, 0.5, 0.4917], ["Ga", 0.6667, 0.8333, 0.4917], ["Ga", 0.5, 0.0, 0.4917], ["Ga", 0.6667, 0.3333, 0.4917], ["Ga", 0.8333, 0.6667, 0.4917], ["Ga", 0.8333, 0.1667, 0.4917], ["N", 0.1667, 0.6667, 0.4779], ["N", 0.3333, 1.0, 0.4779], ["N", 0.1667, 0.1667, 0.4779], ["N", 0.3333, 0.5, 0.4779], ["N", 0.5, 0.8333, 0.4779], ["N", 0.5, 0.3333, 0.4779], ["N", 0.6667, 0.6667, 0.4779], ["N", 0.8333, 1.0, 0.4779], ["N", 0.6667, 0.1667, 0.4779], ["N", 0.8333, 0.5, 0.4779], ["N", 0.0, 0.8333, 0.4779], ["N", 1.0, 0.3333, 0.4779], ["Ga", 0.1667, 0.6667, 0.4358], ["Ga", 0.3333, 1.0, 0.4358], ["Ga", 0.1667, 0.1667, 0.4358], ["Ga", 0.3333, 0.5, 0.4358], ["Ga", 0.5, 0.8333, 0.4358], ["Ga", 0.5, 0.3333, 0.4358], ["Ga", 0.6667, 0.6667, 0.4358], ["Ga", 0.8333, 1.0, 0.4358], ["Ga", 0.6667, 0.1667, 0.4358], ["Ga", 0.8333, 0.5, 0.4358], ["Ga", 0.0, 0.8333, 0.4358], ["Ga", 1.0, 0.3333, 0.4358], ["N", 0.0, 0.5, 0.4221], ["N", 0.1667, 0.8333, 0.4221], ["N", 0.0, 0.0, 0.4221], ["N", 0.1667, 0.3333, 0.4221], ["N", 0.3333, 0.6667, 0.4221], ["N", 0.3333, 0.1667, 0.4221], ["N", 0.5, 0.5, 0.4221], ["N", 0.6667, 0.8333, 0.4221], ["N", 0.5, 0.0, 0.4221], ["N", 0.6667, 0.3333, 0.4221], ["N", 0.8333, 0.6667, 0.4221], ["N", 0.8333, 0.1667, 0.4221], ["Ga", 0.0, 0.5, 0.38], ["Ga", 0.1667, 0.8333, 0.38], ["Ga", 0.0, 0.0, 0.38], ["Ga", 0.1667, 0.3333, 0.38], ["Ga", 0.3333, 0.6667, 0.38], ["Ga", 0.3333, 0.1667, 0.38], ["Ga", 0.5, 0.5, 0.38], ["Ga", 0.6667, 0.8333, 0.38], ["Ga", 0.5, 0.0, 0.38], ["Ga", 0.6667, 0.3333, 0.38], ["Ga", 0.8333, 0.6667, 0.38], ["Ga", 0.8333, 0.1667, 0.38], ["N", 0.1667, 0.6667, 0.3662], ["N", 0.3333, 1.0, 0.3662], ["N", 0.1667, 0.1667, 0.3662], ["N", 0.3333, 0.5, 0.3662], ["N", 0.5, 0.8333, 0.3662], ["N", 0.5, 0.3333, 0.3662], ["N", 0.6667, 0.6667, 0.3662], ["N", 0.8333, 1.0, 0.3662], ["N", 0.6667, 0.1667, 0.3662], ["N", 0.8333, 0.5, 0.3662], ["N", 0.0, 0.8333, 0.3662], ["N", 1.0, 0.3333, 0.3662], ["H", 0.3333, 1.0, 0.3443], ["H", 0.1667, 0.1667, 0.3443], ["H", 0.3333, 0.5, 0.3443], ["H", 0.5, 0.8333, 0.3443], ["H", 0.6667, 0.6667, 0.3443], ["H", 0.6667, 0.1667, 0.3443], ["H", 0.8333, 0.5, 0.3443], ["H", 0.0, 0.8333, 0.3443], ["H", 1.0, 0.3333, 0.3443], ["Ga", 0.9999, 0.5051, 0.0012], ["Ga", 0.1692, 0.8401, 0.9993], ["Ga", 0.0001, 0.0029, 0.0006], ["Ga", 0.1671, 0.3351, 0.0002], ["Ga", 0.3337, 0.6685, 0.0018], ["Ga", 0.3338, 0.1689, 0.9965], ["Ga", 0.4988, 0.5019, 0.9987], ["Ga", 0.6637, 0.835, 0.0043], ["Ga", 0.4999, 0.0022, 0.999], ["Ga", 0.6637, 0.3314, 0.0009], ["Ga", 0.8277, 0.667, 0.002], ["Ga", 0.8312, 0.1674, 1.0], ["N", 0.1672, 0.6718, 0.0139], ["N", 0.3341, 0.0049, 0.0129], ["N", 0.1682, 0.168, 0.0132], ["N", 0.3332, 0.5013, 0.0141], ["N", 0.4984, 0.8372, 0.015], ["N", 0.4974, 0.3343, 0.013], ["N", 0.6626, 0.666, 0.0145], ["N", 0.8335, 0.0021, 0.015], ["N", 0.6651, 0.166, 0.0147], ["N", 0.8302, 0.5004, 0.014], ["N", 0.9984, 0.8339, 0.0135], ["N", 0.9997, 0.3365, 0.0126], ["Ga", 0.167, 0.6679, 0.0559], ["Ga", 0.3339, 0.0014, 0.0552], ["Ga", 0.1679, 0.1669, 0.0554], ["Ga", 0.3338, 0.5001, 0.0559], ["Ga", 0.4994, 0.8346, 0.0566], ["Ga", 0.4989, 0.3328, 0.0552], ["Ga", 0.6656, 0.6656, 0.0565], ["Ga", 0.8341, 0.001, 0.0565], ["Ga", 0.6662, 0.1659, 0.056], ["Ga", 0.8326, 0.4994, 0.0561], ["Ga", 0.0004, 0.8338, 0.0558], ["Ga", 1.0, 0.3334, 0.0555], ["N", 0.0, 0.5, 0.0696], ["N", 0.1667, 0.8333, 0.0696], ["N", 0.0, 0.0, 0.0696], ["N", 0.1667, 0.3333, 0.0696], ["N", 0.3333, 0.6667, 0.0696], ["N", 0.3333, 0.1667, 0.0696], ["N", 0.5, 0.5, 0.0696], ["N", 0.6667, 0.8333, 0.0696], ["N", 0.5, 0.0, 0.0696], ["N", 0.6667, 0.3333, 0.0696], ["N", 0.8333, 0.6667, 0.0696], ["N", 0.8333, 0.1667, 0.0696], ["Ga", 0.0, 0.5, 0.1117], ["Ga", 0.1667, 0.8333, 0.1117], ["Ga", 0.0, 0.0, 0.1117], ["Ga", 0.1667, 0.3333, 0.1117], ["Ga", 0.3333, 0.6667, 0.1117], ["Ga", 0.3333, 0.1667, 0.1117], ["Ga", 0.5, 0.5, 0.1117], ["Ga", 0.6667, 0.8333, 0.1117], ["Ga", 0.5, 0.0, 0.1117], ["Ga", 0.6667, 0.3333, 0.1117], ["Ga", 0.8333, 0.6667, 0.1117], ["Ga", 0.8333, 0.1667, 0.1117], ["N", 0.1667, 0.6667, 0.1255], ["N", 0.3333, 1.0, 0.1255], ["N", 0.1667, 0.1667, 0.1255], ["N", 0.3333, 0.5, 0.1255], ["N", 0.5, 0.8333, 0.1255], ["N", 0.5, 0.3333, 0.1255], ["N", 0.6667, 0.6667, 0.1255], ["N", 0.8333, 1.0, 0.1255], ["N", 0.6667, 0.1667, 0.1255], ["N", 0.8333, 0.5, 0.1255], ["N", 0.0, 0.8333, 0.1255], ["N", 1.0, 0.3333, 0.1255], ["Ga", 0.1667, 0.6667, 0.1676], ["Ga", 0.3333, 1.0, 0.1676], ["Ga", 0.1667, 0.1667, 0.1676], ["Ga", 0.3333, 0.5, 0.1676], ["Ga", 0.5, 0.8333, 0.1676], ["Ga", 0.5, 0.3333, 0.1676], ["Ga", 0.6667, 0.6667, 0.1676], ["Ga", 0.8333, 1.0, 0.1676], ["Ga", 0.6667, 0.1667, 0.1676], ["Ga", 0.8333, 0.5, 0.1676], ["Ga", 0.0, 0.8333, 0.1676], ["Ga", 1.0, 0.3333, 0.1676], ["N", 0.0, 0.5, 0.1813], ["N", 0.1667, 0.8333, 0.1813], ["N", 0.0, 0.0, 0.1813], ["N", 0.1667, 0.3333, 0.1813], ["N", 0.3333, 0.6667, 0.1813], ["N", 0.3333, 0.1667, 0.1813], ["N", 0.5, 0.5, 0.1813], ["N", 0.6667, 0.8333, 0.1813], ["N", 0.5, 0.0, 0.1813], ["N", 0.6667, 0.3333, 0.1813], ["N", 0.8333, 0.6667, 0.1813], ["N", 0.8333, 0.1667, 0.1813], ["Ga", 0.0, 0.5, 0.2234], ["Ga", 0.1667, 0.8333, 0.2234], ["Ga", 0.0, 0.0, 0.2234], ["Ga", 0.1667, 0.3333, 0.2234], ["Ga", 0.3333, 0.6667, 0.2234], ["Ga", 0.3333, 0.1667, 0.2234], ["Ga", 0.5, 0.5, 0.2234], ["Ga", 0.6667, 0.8333, 0.2234], ["Ga", 0.5, 0.0, 0.2234], ["Ga", 0.6667, 0.3333, 0.2234], ["Ga", 0.8333, 0.6667, 0.2234], ["Ga", 0.8333, 0.1667, 0.2234], ["N", 0.1667, 0.6667, 0.2372], ["N", 0.3333, 1.0, 0.2372], ["N", 0.1667, 0.1667, 0.2372], ["N", 0.3333, 0.5, 0.2372], ["N", 0.5, 0.8333, 0.2372], ["N", 0.5, 0.3333, 0.2372], ["N", 0.6667, 0.6667, 0.2372], ["N", 0.8333, 1.0, 0.2372], ["N", 0.6667, 0.1667, 0.2372], ["N", 0.8333, 0.5, 0.2372], ["N", 0.0, 0.8333, 0.2372], ["N", 1.0, 0.3333, 0.2372], ["H", 0.3333, 1.0, 0.2591], ["H", 0.1667, 0.1667, 0.2591], ["H", 0.3333, 0.5, 0.2591], ["H", 0.5, 0.8333, 0.2591], ["H", 0.6667, 0.6667, 0.2591], ["H", 0.6667, 0.1667, 0.2591], ["H", 0.8333, 0.5, 0.2591], ["H", 0.0, 0.8333, 0.2591], ["H", 1.0, 0.3333, 0.2591], ["N", 0.1562, 0.8577, 0.9574], ["Ta", 0.013, 0.6578, 0.7942], ["Ta", 0.4446, 0.5489, 0.7339], ["O", 0.5158, 0.6951, 0.9141], ["Y", 0.7865, 0.2594, 0.7305], ["O", 0.6554, 0.3511, 0.6418], ["Ta", 0.8108, 0.9737, 0.9424], ["N", 0.372, 0.6626, 0.7495], ["O", 0.0657, 0.1822, 0.6887], ["O", 0.6056, 0.1132, 0.7584], ["N", 0.6725, 0.9906, 0.9132], ["O", 0.9707, 0.9293, 0.6429], ["O", 0.3584, 0.6907, 0.9629], ["Ta", 0.6725, 0.9742, 0.6649], ["Y", 0.2732, 0.4866, 0.8623], ["O", 0.8228, 0.6697, 0.9603], ["N", 0.945, 0.4237, 0.6426], ["N", 0.7996, 0.449, 0.8573], ["Ta", 0.4623, 0.8193, 0.935], ["N", 0.1422, 0.7594, 0.8221], ["O", 0.8655, 0.6896, 0.8015], ["Y", 0.7161, 0.7526, 0.8169], ["N", 0.3573, 0.6741, 0.8336], ["Ta", 0.6461, 0.6463, 0.9297], ["N", 0.2881, 0.3566, 0.726], ["N", 0.4516, 0.5904, 0.693], ["O", 0.5904, 0.5714, 0.8434], ["O", 0.871, 0.6376, 0.64], ["O", 0.6274, 0.6002, 0.744], ["Ta", 0.6697, 0.1688, 0.9382], ["O", 0.7219, 0.5864, 0.6848], ["O", 0.4676, 0.2818, 0.8649], ["Ta", 0.6281, 0.4571, 0.8658], ["O", 0.696, 0.2853, 0.6891], ["N", 0.4928, 0.998, 0.9572], ["O", 0.2474, 0.7842, 0.7083], ["O", 0.0727, 0.457, 0.8766], ["O", 0.4739, 0.3175, 0.6939], ["O", 0.7575, 0.1784, 0.8611], ["Ta", 0.3393, 0.8354, 0.8293], ["O", 0.55, 0.7249, 0.7925], ["N", 0.1837, 0.8495, 0.6474], ["Ta", 0.5012, 0.2036, 0.6705], ["O", 0.6631, 0.2995, 0.9621], ["O", 0.4419, 0.9076, 0.7948], ["O", 0.9299, 0.4572, 0.8056], ["O", 0.8171, 0.3255, 0.9137], ["O", 0.8063, 0.8264, 0.9183], ["O", 0.9701, 0.6266, 0.6888], ["Ta", 0.9949, 0.695, 0.9442], ["O", 0.1539, 0.5594, 0.7803], ["Y", 0.4682, 0.8871, 0.7402], ["Y", 0.3092, 0.3477, 0.6763], ["Ta", 0.6078, 0.6545, 0.6693], ["N", 0.6402, 0.8146, 0.6426], ["Y", 0.0884, 0.5573, 0.7304], ["O", 0.0023, 0.5525, 0.9622], ["O", 0.3363, 0.9723, 0.754], ["N", 0.3324, 0.172, 0.9536], ["O", 0.3711, 0.4488, 0.7782], ["O", 0.1927, 0.4162, 0.8196], ["O", 0.3617, 0.0463, 0.8283], ["O", 0.1937, 0.3439, 0.9607], ["Ta", 0.0064, 0.8019, 0.6631], ["O", 0.3334, 0.7124, 0.6453], ["O", 0.52, 0.8953, 0.6946], ["N", 0.0615, 0.7455, 0.7538], ["Ta", 0.7877, 0.3003, 0.8279], ["Ta", 0.349, 0.8583, 0.6686], ["Y", 0.829, 0.6473, 0.7278], ["Ta", 0.2567, 0.2436, 0.7586], ["Ta", 0.3556, 0.6013, 0.7922], ["O", 0.4031, 0.2194, 0.7753], ["O", 0.1064, 0.2167, 0.7816], ["Ta", 0.1767, 0.8987, 0.7295], ["O", 0.1704, 0.0668, 0.7405], ["N", 0.504, 0.5028, 0.9575], ["Ta", 0.4746, 0.1058, 0.7877], ["O", 0.9746, 0.01, 0.9613], ["O", 0.963, 0.3892, 0.6957], ["O", 0.3601, 0.1988, 0.6443], ["N", 0.8043, 0.1382, 0.9598], ["O", 0.8799, 0.9878, 0.7441], ["N", 0.0122, 0.8779, 0.7024], ["N", 0.463, 0.9392, 0.864], ["Ta", 0.9216, 0.0007, 0.7074], ["O", 0.1465, 0.3392, 0.6439], ["O", 0.5129, 0.1319, 0.908], ["Ta", 0.3201, 0.0081, 0.9324], ["Ta", 0.9719, 0.2692, 0.6661], ["O", 0.9895, 0.6482, 0.905], ["Ta", 0.6536, 0.9893, 0.8715], ["Ta", 0.043, 0.3459, 0.7907], ["O", 0.7476, 0.8535, 0.6912], ["Ta", 0.3371, 0.348, 0.9397], ["O", 0.6599, 0.8295, 0.9632], ["O", 0.8589, 0.4782, 0.7404], ["O", 0.3234, 0.8253, 0.9159], ["O", 0.8784, 0.2087, 0.8092], ["O", 0.3722, 0.0367, 0.6911], ["O", 0.7185, 0.892, 0.8509], ["Ta", 0.8335, 0.4601, 0.6674], ["O", 0.9916, 0.3373, 0.7517], ["N", 0.8261, 0.1285, 0.6423], ["N", 0.6568, 0.5245, 0.9033], ["N", 0.5187, 0.0118, 0.6473], ["Ta", 0.9215, 0.4674, 0.8887], ["N", 0.2482, 0.0116, 0.8949], ["O", 0.8124, 0.1084, 0.6966], ["Ta", 0.4026, 0.0853, 0.8705], ["N", 0.6211, 0.2451, 0.8113], ["O", 0.3142, 0.3842, 0.9017], ["O", 0.4995, 0.507, 0.6426]]}, "structure_after_r2scan": {"lattice_angstrom": [[9.567, 5.524, 0.0], [-9.567, 5.524, 0.0], [0.0, 0.0, 46.501]], "sites_fractional": [["Ga", 0.9943, 0.4893, 0.6041], ["Ga", 0.1714, 0.8332, 0.6048], ["Ga", 0.9956, 0.9909, 0.6041], ["Ga", 0.1647, 0.3333, 0.6034], ["Ga", 0.3344, 0.6705, 0.6056], ["Ga", 0.3357, 0.1679, 0.6043], ["Ga", 0.5024, 0.4996, 0.603], ["Ga", 0.6648, 0.8297, 0.6028], ["Ga", 0.5054, 0.002, 0.6052], ["Ga", 0.6667, 0.3344, 0.6023], ["Ga", 0.8387, 0.6616, 0.601], ["Ga", 0.8336, 0.1623, 0.6021], ["N", 0.1635, 0.6617, 0.5913], ["N", 0.337, 0.0013, 0.5907], ["N", 0.1649, 0.1634, 0.5917], ["N", 0.334, 0.5022, 0.5912], ["N", 0.4986, 0.8333, 0.5895], ["N", 0.4988, 0.3331, 0.589], ["N", 0.6707, 0.6647, 0.5896], ["N", 0.8333, 0.9943, 0.5889], ["N", 0.6679, 0.1672, 0.5896], ["N", 0.8335, 0.4948, 0.5879], ["N", 0.0051, 0.8311, 0.589], ["N", 0.0001, 0.3283, 0.5884], ["Ga", 0.1661, 0.6659, 0.5486], ["Ga", 0.3342, 0.0002, 0.5484], ["Ga", 0.1663, 0.166, 0.5485], ["Ga", 0.3333, 0.501, 0.5483], ["Ga", 0.4993, 0.8336, 0.5479], ["Ga", 0.4998, 0.3333, 0.5474], ["Ga", 0.6673, 0.6666, 0.5475], ["Ga", 0.8336, 0.9991, 0.5474], ["Ga", 0.6664, 0.1664, 0.5477], ["Ga", 0.8336, 0.499, 0.5469], ["Ga", 0.0013, 0.8334, 0.5475], ["Ga", 0.9999, 0.3329, 0.5472], ["N", 0.0, 0.5, 0.5338], ["N", 0.1667, 0.8333, 0.5338], ["N", 0.0, 0.0, 0.5338], ["N", 0.1667, 0.3333, 0.5338], ["N", 0.3333, 0.6667, 0.5338], ["N", 0.3333, 0.1667, 0.5338], ["N", 0.5, 0.5, 0.5338], ["N", 0.6667, 0.8333, 0.5338], ["N", 0.5, 0.0, 0.5338], ["N", 0.6667, 0.3333, 0.5338], ["N", 0.8333, 0.6667, 0.5338], ["N", 0.8333, 0.1667, 0.5338], ["Ga", 0.0, 0.5, 0.4917], ["Ga", 0.1667, 0.8333, 0.4917], ["Ga", 0.0, 0.0, 0.4917], ["Ga", 0.1667, 0.3333, 0.4917], ["Ga", 0.3333, 0.6667, 0.4917], ["Ga", 0.3333, 0.1667, 0.4917], ["Ga", 0.5, 0.5, 0.4917], ["Ga", 0.6667, 0.8333, 0.4917], ["Ga", 0.5, 0.0, 0.4917], ["Ga", 0.6667, 0.3333, 0.4917], ["Ga", 0.8333, 0.6667, 0.4917], ["Ga", 0.8333, 0.1667, 0.4917], ["N", 0.1667, 0.6667, 0.4779], ["N", 0.3333, 1.0, 0.4779], ["N", 0.1667, 0.1667, 0.4779], ["N", 0.3333, 0.5, 0.4779], ["N", 0.5, 0.8333, 0.4779], ["N", 0.5, 0.3333, 0.4779], ["N", 0.6667, 0.6667, 0.4779], ["N", 0.8333, 1.0, 0.4779], ["N", 0.6667, 0.1667, 0.4779], ["N", 0.8333, 0.5, 0.4779], ["N", 0.0, 0.8333, 0.4779], ["N", 1.0, 0.3333, 0.4779], ["Ga", 0.1667, 0.6667, 0.4358], ["Ga", 0.3333, 1.0, 0.4358], ["Ga", 0.1667, 0.1667, 0.4358], ["Ga", 0.3333, 0.5, 0.4358], ["Ga", 0.5, 0.8333, 0.4358], ["Ga", 0.5, 0.3333, 0.4358], ["Ga", 0.6667, 0.6667, 0.4358], ["Ga", 0.8333, 1.0, 0.4358], ["Ga", 0.6667, 0.1667, 0.4358], ["Ga", 0.8333, 0.5, 0.4358], ["Ga", 0.0, 0.8333, 0.4358], ["Ga", 1.0, 0.3333, 0.4358], ["N", 0.0, 0.5, 0.4221], ["N", 0.1667, 0.8333, 0.4221], ["N", 0.0, 0.0, 0.4221], ["N", 0.1667, 0.3333, 0.4221], ["N", 0.3333, 0.6667, 0.4221], ["N", 0.3333, 0.1667, 0.4221], ["N", 0.5, 0.5, 0.4221], ["N", 0.6667, 0.8333, 0.4221], ["N", 0.5, 0.0, 0.4221], ["N", 0.6667, 0.3333, 0.4221], ["N", 0.8333, 0.6667, 0.4221], ["N", 0.8333, 0.1667, 0.4221], ["Ga", 0.0, 0.5, 0.38], ["Ga", 0.1667, 0.8333, 0.38], ["Ga", 0.0, 0.0, 0.38], ["Ga", 0.1667, 0.3333, 0.38], ["Ga", 0.3333, 0.6667, 0.38], ["Ga", 0.3333, 0.1667, 0.38], ["Ga", 0.5, 0.5, 0.38], ["Ga", 0.6667, 0.8333, 0.38], ["Ga", 0.5, 0.0, 0.38], ["Ga", 0.6667, 0.3333, 0.38], ["Ga", 0.8333, 0.6667, 0.38], ["Ga", 0.8333, 0.1667, 0.38], ["N", 0.1667, 0.6667, 0.3662], ["N", 0.3333, 1.0, 0.3662], ["N", 0.1667, 0.1667, 0.3662], ["N", 0.3333, 0.5, 0.3662], ["N", 0.5, 0.8333, 0.3662], ["N", 0.5, 0.3333, 0.3662], ["N", 0.6667, 0.6667, 0.3662], ["N", 0.8333, 1.0, 0.3662], ["N", 0.6667, 0.1667, 0.3662], ["N", 0.8333, 0.5, 0.3662], ["N", 0.0, 0.8333, 0.3662], ["N", 1.0, 0.3333, 0.3662], ["H", 0.3333, 1.0, 0.3443], ["H", 0.1667, 0.1667, 0.3443], ["H", 0.3333, 0.5, 0.3443], ["H", 0.5, 0.8333, 0.3443], ["H", 0.6667, 0.6667, 0.3443], ["H", 0.6667, 0.1667, 0.3443], ["H", 0.8333, 0.5, 0.3443], ["H", 0.0, 0.8333, 0.3443], ["H", 1.0, 0.3333, 0.3443], ["Ga", 0.0009, 0.5061, 0.0009], ["Ga", 0.1694, 0.8406, 0.9987], ["Ga", 0.0004, 0.0038, 0.0003], ["Ga", 0.1683, 0.336, 1.0], ["Ga", 0.3349, 0.6695, 0.0014], ["Ga", 0.3344, 0.1694, 0.9962], ["Ga", 0.4998, 0.5022, 0.9982], ["Ga", 0.6648, 0.8357, 0.0039], ["Ga", 0.5002, 0.0028, 0.9984], ["Ga", 0.6646, 0.3319, 0.0007], ["Ga", 0.8286, 0.6674, 0.0014], ["Ga", 0.8316, 0.1677, 0.9997], ["N", 0.1684, 0.6727, 0.0136], ["N", 0.3344, 0.0051, 0.0127], ["N", 0.1688, 0.1687, 0.013], ["N", 0.3345, 0.5024, 0.0139], ["N", 0.4995, 0.8381, 0.0148], ["N", 0.4983, 0.3347, 0.0128], ["N", 0.6637, 0.6668, 0.0142], ["N", 0.834, 0.0025, 0.0149], ["N", 0.6655, 0.1663, 0.0145], ["N", 0.8311, 0.5012, 0.0138], ["N", 0.9988, 0.8345, 0.0133], ["N", 0.0007, 0.3373, 0.0125], ["Ga", 0.1672, 0.6682, 0.0557], ["Ga", 0.3339, 0.0014, 0.055], ["Ga", 0.1679, 0.1669, 0.0552], ["Ga", 0.3339, 0.5002, 0.0557], ["Ga", 0.4995, 0.8348, 0.0563], ["Ga", 0.499, 0.3329, 0.055], ["Ga", 0.6656, 0.6656, 0.0563], ["Ga", 0.8341, 0.001, 0.0564], ["Ga", 0.6661, 0.1659, 0.0558], ["Ga", 0.8326, 0.4996, 0.056], ["Ga", 0.0004, 0.8338, 0.0556], ["Ga", 0.0001, 0.3335, 0.0554], ["N", 0.0, 0.5, 0.0696], ["N", 0.1667, 0.8333, 0.0696], ["N", 0.0, 0.0, 0.0696], ["N", 0.1667, 0.3333, 0.0696], ["N", 0.3333, 0.6667, 0.0696], ["N", 0.3333, 0.1667, 0.0696], ["N", 0.5, 0.5, 0.0696], ["N", 0.6667, 0.8333, 0.0696], ["N", 0.5, 0.0, 0.0696], ["N", 0.6667, 0.3333, 0.0696], ["N", 0.8333, 0.6667, 0.0696], ["N", 0.8333, 0.1667, 0.0696], ["Ga", 0.0, 0.5, 0.1117], ["Ga", 0.1667, 0.8333, 0.1117], ["Ga", 0.0, 0.0, 0.1117], ["Ga", 0.1667, 0.3333, 0.1117], ["Ga", 0.3333, 0.6667, 0.1117], ["Ga", 0.3333, 0.1667, 0.1117], ["Ga", 0.5, 0.5, 0.1117], ["Ga", 0.6667, 0.8333, 0.1117], ["Ga", 0.5, 0.0, 0.1117], ["Ga", 0.6667, 0.3333, 0.1117], ["Ga", 0.8333, 0.6667, 0.1117], ["Ga", 0.8333, 0.1667, 0.1117], ["N", 0.1667, 0.6667, 0.1255], ["N", 0.3333, 1.0, 0.1255], ["N", 0.1667, 0.1667, 0.1255], ["N", 0.3333, 0.5, 0.1255], ["N", 0.5, 0.8333, 0.1255], ["N", 0.5, 0.3333, 0.1255], ["N", 0.6667, 0.6667, 0.1255], ["N", 0.8333, 1.0, 0.1255], ["N", 0.6667, 0.1667, 0.1255], ["N", 0.8333, 0.5, 0.1255], ["N", 0.0, 0.8333, 0.1255], ["N", 1.0, 0.3333, 0.1255], ["Ga", 0.1667, 0.6667, 0.1676], ["Ga", 0.3333, 1.0, 0.1676], ["Ga", 0.1667, 0.1667, 0.1676], ["Ga", 0.3333, 0.5, 0.1676], ["Ga", 0.5, 0.8333, 0.1676], ["Ga", 0.5, 0.3333, 0.1676], ["Ga", 0.6667, 0.6667, 0.1676], ["Ga", 0.8333, 1.0, 0.1676], ["Ga", 0.6667, 0.1667, 0.1676], ["Ga", 0.8333, 0.5, 0.1676], ["Ga", 0.0, 0.8333, 0.1676], ["Ga", 1.0, 0.3333, 0.1676], ["N", 0.0, 0.5, 0.1813], ["N", 0.1667, 0.8333, 0.1813], ["N", 0.0, 0.0, 0.1813], ["N", 0.1667, 0.3333, 0.1813], ["N", 0.3333, 0.6667, 0.1813], ["N", 0.3333, 0.1667, 0.1813], ["N", 0.5, 0.5, 0.1813], ["N", 0.6667, 0.8333, 0.1813], ["N", 0.5, 0.0, 0.1813], ["N", 0.6667, 0.3333, 0.1813], ["N", 0.8333, 0.6667, 0.1813], ["N", 0.8333, 0.1667, 0.1813], ["Ga", 0.0, 0.5, 0.2234], ["Ga", 0.1667, 0.8333, 0.2234], ["Ga", 0.0, 0.0, 0.2234], ["Ga", 0.1667, 0.3333, 0.2234], ["Ga", 0.3333, 0.6667, 0.2234], ["Ga", 0.3333, 0.1667, 0.2234], ["Ga", 0.5, 0.5, 0.2234], ["Ga", 0.6667, 0.8333, 0.2234], ["Ga", 0.5, 0.0, 0.2234], ["Ga", 0.6667, 0.3333, 0.2234], ["Ga", 0.8333, 0.6667, 0.2234], ["Ga", 0.8333, 0.1667, 0.2234], ["N", 0.1667, 0.6667, 0.2372], ["N", 0.3333, 1.0, 0.2372], ["N", 0.1667, 0.1667, 0.2372], ["N", 0.3333, 0.5, 0.2372], ["N", 0.5, 0.8333, 0.2372], ["N", 0.5, 0.3333, 0.2372], ["N", 0.6667, 0.6667, 0.2372], ["N", 0.8333, 1.0, 0.2372], ["N", 0.6667, 0.1667, 0.2372], ["N", 0.8333, 0.5, 0.2372], ["N", 0.0, 0.8333, 0.2372], ["N", 1.0, 0.3333, 0.2372], ["H", 0.3333, 1.0, 0.2591], ["H", 0.1667, 0.1667, 0.2591], ["H", 0.3333, 0.5, 0.2591], ["H", 0.5, 0.8333, 0.2591], ["H", 0.6667, 0.6667, 0.2591], ["H", 0.6667, 0.1667, 0.2591], ["H", 0.8333, 0.5, 0.2591], ["H", 0.0, 0.8333, 0.2591], ["H", 1.0, 0.3333, 0.2591], ["N", 0.1584, 0.8579, 0.9569], ["Ta", 0.0209, 0.6612, 0.7928], ["Ta", 0.452, 0.5532, 0.7339], ["O", 0.5179, 0.6963, 0.9134], ["Y", 0.7936, 0.2665, 0.7308], ["O", 0.6586, 0.3527, 0.6418], ["Ta", 0.8127, 0.9752, 0.9418], ["N", 0.3739, 0.6635, 0.7492], ["O", 0.0728, 0.1894, 0.6888], ["O", 0.6153, 0.1161, 0.7587], ["N", 0.6747, 0.9925, 0.9132], ["O", 0.9768, 0.9331, 0.6426], ["O", 0.3607, 0.6926, 0.9626], ["Ta", 0.6787, 0.9787, 0.6653], ["Y", 0.2768, 0.4894, 0.8614], ["O", 0.8234, 0.6698, 0.9599], ["N", 0.9485, 0.4281, 0.6427], ["N", 0.8071, 0.4518, 0.8573], ["Ta", 0.4664, 0.8218, 0.9348], ["N", 0.144, 0.7639, 0.8218], ["O", 0.8701, 0.6903, 0.7975], ["Y", 0.7278, 0.7604, 0.815], ["N", 0.361, 0.68, 0.8336], ["Ta", 0.6474, 0.6466, 0.9289], ["N", 0.2989, 0.3615, 0.7261], ["N", 0.4579, 0.5957, 0.6932], ["O", 0.6072, 0.577, 0.8415], ["O", 0.8737, 0.6415, 0.64], ["O", 0.6358, 0.6092, 0.7439], ["Ta", 0.674, 0.1727, 0.9377], ["O", 0.7292, 0.5901, 0.6854], ["O", 0.4709, 0.2865, 0.8642], ["Ta", 0.6351, 0.4596, 0.8646], ["O", 0.7014, 0.2901, 0.6892], ["N", 0.4948, 0.0001, 0.9568], ["O", 0.2554, 0.7864, 0.7078], ["O", 0.0726, 0.4515, 0.8747], ["O", 0.4787, 0.3198, 0.6935], ["O", 0.7661, 0.18, 0.8611], ["Ta", 0.3407, 0.8388, 0.8291], ["O", 0.5564, 0.7312, 0.7922], ["N", 0.1886, 0.8522, 0.647], ["Ta", 0.505, 0.2058, 0.6702], ["O", 0.6654, 0.3013, 0.9619], ["O", 0.4394, 0.9062, 0.7941], ["O", 0.935, 0.4598, 0.8049], ["O", 0.8202, 0.3258, 0.9135], ["O", 0.8087, 0.8264, 0.9182], ["O", 0.977, 0.6324, 0.6886], ["Ta", 0.9958, 0.6952, 0.9436], ["O", 0.1586, 0.5654, 0.7802], ["Y", 0.4776, 0.8904, 0.7405], ["Y", 0.3147, 0.3525, 0.6762], ["Ta", 0.6157, 0.6593, 0.6699], ["N", 0.6453, 0.8187, 0.6429], ["Y", 0.0985, 0.5654, 0.7298], ["O", 0.0029, 0.5538, 0.9619], ["O", 0.3507, 0.9834, 0.7523], ["N", 0.3339, 0.1721, 0.9537], ["O", 0.3833, 0.4563, 0.778], ["O", 0.2064, 0.4248, 0.8182], ["O", 0.3677, 0.0508, 0.8281], ["O", 0.1953, 0.3443, 0.9606], ["Ta", 0.0121, 0.8061, 0.663], ["O", 0.336, 0.7136, 0.645], ["O", 0.5267, 0.9017, 0.6947], ["N", 0.0763, 0.7544, 0.7529], ["Ta", 0.797, 0.304, 0.8279], ["Ta", 0.3531, 0.8594, 0.6684], ["Y", 0.8395, 0.6566, 0.7289], ["Ta", 0.2664, 0.2494, 0.7589], ["Ta", 0.3617, 0.6058, 0.7919], ["O", 0.4128, 0.2251, 0.7757], ["O", 0.1142, 0.2217, 0.7812], ["Ta", 0.1889, 0.9078, 0.7284], ["O", 0.1811, 0.0741, 0.7403], ["N", 0.5056, 0.5024, 0.957], ["Ta", 0.4805, 0.1076, 0.7871], ["O", 0.9757, 0.011, 0.9612], ["O", 0.9673, 0.394, 0.6957], ["O", 0.3648, 0.2014, 0.6439], ["N", 0.8056, 0.1384, 0.9597], ["O", 0.8881, 0.9874, 0.7438], ["N", 0.0224, 0.8848, 0.7019], ["N", 0.4686, 0.9453, 0.8635], ["Ta", 0.931, 0.0062, 0.7072], ["O", 0.1491, 0.3406, 0.6437], ["O", 0.5172, 0.1345, 0.9076], ["Ta", 0.323, 0.0098, 0.9322], ["Ta", 0.9753, 0.2735, 0.6662], ["O", 0.9971, 0.6498, 0.9046], ["Ta", 0.6577, 0.9913, 0.871], ["Ta", 0.0502, 0.3515, 0.7901], ["O", 0.7562, 0.8583, 0.6908], ["Ta", 0.3381, 0.3479, 0.9395], ["O", 0.6611, 0.8319, 0.9629], ["O", 0.8683, 0.486, 0.7409], ["O", 0.3286, 0.8275, 0.9154], ["O", 0.8901, 0.2137, 0.8096], ["O", 0.3728, 0.0375, 0.6905], ["O", 0.72, 0.8927, 0.8503], ["Ta", 0.8374, 0.465, 0.6678], ["O", 0.999, 0.3413, 0.7513], ["N", 0.83, 0.1331, 0.6423], ["N", 0.6608, 0.5276, 0.9024], ["N", 0.5223, 0.014, 0.647], ["Ta", 0.9277, 0.4684, 0.8886], ["N", 0.2528, 0.0163, 0.8948], ["O", 0.8193, 0.1128, 0.6967], ["Ta", 0.4078, 0.0907, 0.8702], ["N", 0.6304, 0.2447, 0.8109], ["O", 0.3165, 0.3857, 0.9018], ["O", 0.5072, 0.5134, 0.6428]]}, "definitions": "The barrier for holes is the channel's valence edge less the insulator's, and that for electrons is the insulator's conduction edge less the channel's. By our own rule, the glass's valence edge passes over one filled level for every 20 anions, which in oxides usually puts it 0.2 to 0.7 eV under the highest, and with nitrogen can put it further. Its conduction edge passes over up to as many empty levels that are spread over fewer than ten atoms.", "run_times": ["r²SCAN and HSE06 on the channel's crystal (4 atoms): 11 s on 16 vCPUs (Intel Xeon).", "melt, quench and vibrations of the glass with PET-MAD, 6 runs (105 atoms): 1,091 to 4,644 s each on 4 vCPUs (AMD EPYC, Intel Xeon).", "r²SCAN relaxation of the glass in the DFT code, 6 runs (105 atoms): 288 to 710 s each on 16 vCPUs (Intel Xeon).", "levels of the glass in the DFT code, once with HSE06 and twice with dielectric-dependent PBE0, 6 runs (105 atoms): 411 to 767 s each on 16 vCPUs (Intel Xeon).", "melt and quench of the insulator on the channel with PET-MAD, 10 runs (281 atoms): 722 to 2,167 s each on 16 vCPUs (AMD EPYC, Intel Xeon).", "r²SCAN relaxation of the stack in the DFT code, 10 runs (371 atoms): 371 to 857 s each on 16 vCPUs (Intel Xeon)."]}